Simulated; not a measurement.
{"formula": "CoCl2", "space_group": "R-3m", "property": "the electronic and static permittivities, Born charges and optical vibrations at Γ", "method": {"name": "the dielectric response, starting from the crystal as relaxed in RPBE", "program": "our DFT code", "run_in": "RPBE", "as_run": ["Our DFT code calculated the response to a field and the vibrations at Γ by perturbation theory in RPBE, for the relaxed crystal, in its magnetic order."], "by_quantity": ["birefringence: RPBE, of the electrons alone, at long wavelengths; in size", "refractive index: RPBE, of the electrons alone, at long wavelengths"], "in_general": "Perturbation theory gives the electronic permittivity and, except in most magnets, the Born charges. Where it can't take the ground state's functional, another stands in. Harmonic vibrations give the ions' part. Against measurements, r²SCAN's electronic permittivity was typically 5% off (HSE06's 2%), at worst 31% high or 66% low, and the top frequency 3%. Across 120 crystals, r²SCAN's static permittivity was typically 4% off below 20, and 21% above. Our DFT code gives the electrons' response and force constants. A repeat uses VASP. Our own scripts take slopes where runs give only forces or Berry phases, impose symmetry and sum rules, find the modes, and apply Gonze and Lee's formulas.", "caveats": ["In our tests r²SCAN's ε∞ was 7% above measurement in GaAs, but 29% in Cu₂O, whose band edge has d states."]}, "notes": ["Our DFT code calculated the response to a field and the vibrations at Γ by perturbation theory in RPBE, for the relaxed crystal, in its magnetic order."], "caution": "Some of these results are doubtful; see the notes after them.", "values": {"electronic_permittivity": 3.88, "static_permittivity": 6.1, "refractive_index": 1.97, "birefringence": 0.671, "lowest_optical_vibration_at_Γ_in_cm⁻¹": 138, "highest_vibration_at_Γ_without_the_longitudinal_shift_in_cm⁻¹": 224, "highest_vibration_at_Γ_with_the_longitudinal_shift_in_cm⁻¹": 238}, "structure": {"cell": {"a": 3.631, "c": 21.521}, "sites": [["Co", "3a", 0, 0, 0], ["Cl", "6c", 0, 0, 0.2717]], "relaxed_in": "RPBE", "starting_structure": "a measured one from the Crystallography Open Database"}, "notes_on_the_results": {"notes": ["Electronic permittivity ε∞, with the ions held: 4.70 in the plane of a and b and 2.24 along c, with a mean of 3.88. Well below the gap and above the vibrations, the mean gives a refractive index of 1.970, and the birefringence is 0.671, with the lower index for a field along c. In RPBE, whose gaps are usually too narrow, the least direct gap is only 0.64 eV, so the index and the figures that follow from it may be too large. In our tests r²SCAN's ε∞ was 7% above measurement in GaAs, but 29% in Cu₂O, whose band edge has d states.", "Born charges in e, as means over directions: Co +1.88 (principal values +0.86, +2.39 and +2.39), Cl −0.94 (principal values −1.20, −1.20 and −0.43).", "Static permittivity, with the ions free and the cell held: 7.82 in the plane of a and b and 2.52 along c, with a mean of 6.06. Of the 2.18 that the ions add to the mean, 2.08 comes from the vibration at 185 cm⁻¹ (kinetic energy 55% Co and 45% Cl). The polar vibrations' mean frequency, weighted by what each adds and taken over inverse squares, is 186 cm⁻¹.", "Optical vibrations at Γ, without the longitudinal shift, in cm⁻¹: 138 (×2), 185* (×2), 220*, 224. Those marked * are infrared-active. The lowest one's kinetic energy is 100% Cl, and the highest one's 100% Cl. With the field that a long polar wave brings, the highest frequency in any direction is 238 cm⁻¹, and that vibration's kinetic energy is 55% Co and 45% Cl."], "on_the_method": {"caveats": ["In RPBE, whose gaps are usually too narrow, the least direct gap is only 0.64 eV, so the index and the figures that follow from it may be too large.", "Its layers, chains or molecules are all but unbound in this functional, so its volume probably depends on where the relaxation stopped."]}}, "run_times": {"this_calculation": ["Our DFT code, RPBE DFPT Γ-point phonons, permittivity and Born charges with their ground state (3 atoms, 500 k-points, 600-point k-mesh for the field's response in a reduced basis, 1,176-point k-mesh for the sum of the electric susceptibility, spin-polarised): 2.1 min on 16 vCPUs (Intel Xeon)."]}}